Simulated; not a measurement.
{"formula": "Ta2Ni3S8", "space_group": "Pbam", "property": "point defect", "of": {"defect": "Ni vacancy", "site": ["Ni", "2a", 0, 0, 0]}, "method": {"name": "HSE06 supercell at one k-point, with the atoms held where r²SCAN left them after a search in PBEsol, and corrected for its size", "program": "VASP 6.6.1, with our DFT code for the band gap and the permittivities, and pydefect 0.10.1 for the correction"}, "notes": ["VASP then ran HSE06 on four of the defect's structures and on the perfect cell, with the atoms held. Those are the states that were stable in r²SCAN or might become so, and the hybrid hasn't tested any other charge. The valence-band top is the perfect cell's highest level, moved by r²SCAN's step from its k-point to the true top, and the gap of 1.1 eV is HSE06's by our DFT code. These values leave out spin–orbit coupling, which hardly changes the ground state's gap.", "Only the nearest neighbours are listed, so longer bonds may be left out."], "caution": "Some of these results are doubtful; see the notes after them.", "structure": {"cell": {"a": 10.36, "b": 14.264, "c": 3.327}, "sites": [["Ni", "2a", 0, 0, 0], ["Ni", "4g", 0.1484, 0.2681, 0], ["Ta", "4h", 0.1888, 0.8742, 0.5], ["S", "4g", 0.015, 0.8455, 0], ["S", "4g", 0.2122, -0.0002, 0], ["S", "4h", 0.0788, 0.3604, 0.5], ["S", "4h", 0.2321, 0.7086, 0.5]], "relaxed_in": "r²SCAN", "starting_structure": "a measured one from the Crystallography Open Database"}, "values": {"host_band_gap_eV": 1.09, "stable_charges": null, "transition_levels": [{"charges": "+1/0", "above_valence_band_eV": null, "below_conduction_band_eV": null}, {"charges": "0/-1", "above_valence_band_eV": 0.45, "below_conduction_band_eV": 0.64}, {"charges": "-1/-2", "above_valence_band_eV": 0.8, "below_conduction_band_eV": 0.29}]}, "ground_state": {"method": "r²SCAN", "program": "our DFT code", "energy_above_hull_meV_per_atom": 0, "magnetic_order": "none"}, "notes_on_the_results": {"notes": ["Charges from +2 to −2 were calculated, in a supercell of 78 atoms whose images lie 10.0 Å apart. There, at one mean-value k-point, away from Γ, VASP relaxed 26 defect structures with PBEsol, and then, with r²SCAN, the best at each charge that the defect held. A relaxation stops, often at its first step in the second functional, once it is predicted to gain under 4 meV more in the first or 8 meV in the second, and that gain is counted. One that runs out of steps may have up to 50 meV left. The size correction (after Kumagai and Oba) uses a static permittivity of 12.1 to 17.7 by axis. Of two sites it is on the one that is lowest at a charge of −2, by 0.70 eV in PBEsol. Its other charges were started only there, and on another site its levels may differ.", "A carrier is widely spread in the hybrid. In so small a cell its exchange with itself and the size correction then make its level too deep, so that isn't settled.", "As the Fermi level rises through the gap, the defect's charge seems to go from +1 to 0, then −1, then −2. (+1/0) isn't settled, and came out 0.23 eV above the valence-band top and 0.86 eV below the conduction-band bottom. (0/−1) lies 0.45 eV above the valence-band top and 0.64 eV below the conduction-band bottom. (−1/−2) lies 0.80 eV above the valence-band top and 0.29 eV below the conduction-band bottom.", "Counting from the valence-band top, the study from r²SCAN's energies, in the same gap, has (0/−2) at 0.64 eV.", "At a charge of −2, its 4 nearest S (at first 2.20 Å away) move about 0.1 Å outwards. At a charge of −1, with one unpaired electron and 66% of the atoms' spin on four S, its 4 nearest S (at first 2.20 Å away) move about 0.05 Å outwards. At a charge of 0, one S atom nearby moves 1.4 Å towards the site, and then has 1 S at 2.19 Å and 2 Ta at 2.48 Å. At a charge of +1, with one unpaired electron and 57% of the atoms' spin on two S, its 4 nearest S (at first 2.20 Å away) move by up to 0.2 Å outwards and 0.6 Å inwards, and two S have formed a bond of 2.45 Å.", "At a charge of +1 a carrier has a wide orbital, which in so small a cell gains up to 0.09 eV too much by exchange with itself, so it may be bound that much less.", "At a charge of 0 or above, the vacancy's holes can bond the anions around it in many ways. So further starting structures brought those anions together, or moved one towards the empty site. The most promising new structures, if any, were also relaxed in r²SCAN, and count where it finds them clearly lower. A still lower one isn't ruled out. That near the conduction-band bottom, and at so high a charge, (−1/−2) may not lie in the gap at all, given the error of the correction for the cell's size.", "The remaining notes are on the crystal's structure and ground state.", "At its size, the gap in r²SCAN is typically 20 to 40% too narrow, by our tests, and can be under half the real one."], "on_the_method": {"known_error": "This sort of defect wasn't checked systematically, but donors' levels deeper than 0.1 eV were 0.3 eV from measured ones on average, and anion vacancies' 0.5 eV."}}, "run_times": {"this_property": ["Our DFT code, HSE06 single point with band energies (26 atoms, 32 k-points, bands at 6 k-points): 5.5 min on 32 vCPUs (AMD EPYC).", "Our DFT code, HSE06 single point (26 atoms, 32 k-points): 3.2 min on 32 vCPUs (AMD EPYC).", "Our DFT code, r²SCAN single point with band energies (26 atoms, 40 k-points, bands at 4 k-points): 34 s on 4 vCPUs (AMD EPYC).", "Our DFT code, r²SCAN DFPT Γ-point phonons, permittivity and Born charges with their ground state (26 atoms, 60 k-points, 144-point k-mesh for the density and further k-points of its own for the field's response): 17 s on one H100 GPU.", "pydefect, finite-size charge corrections, 26 runs: 2 to 4 s each on 4 vCPUs (AMD EPYC), summing to 73 s.", "Its runs, timed or not, include those on the perfect crystal, and the semilocal search for the defect's structures."]}}